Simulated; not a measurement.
{"formula": "Na6CdBr2Cl6", "space_group": "Fm-3m", "property": "refractive index and optical absorption", "method": {"name": "r²SCAN+rVV10 by independent particles, moved to HSE06's gap, without excitons, local fields, phonons or spin–orbit coupling", "program": "dft", "known_error": "In our tests on 54 crystals with direct gaps over 1.2 eV, it missed the refractive index measured below the gap by 3% on average, while Abbe numbers were about a quarter too high, and absorption near the edge was often only half the measured."}, "notes": ["The onsets rest on HSE06's gap, which is too narrow in such halides, and leave out excitons, which lower a real edge and so take back part of that error. In our tests on five, that gap lay from 1.5 eV under the measured edge of absorption to 0.3 above it.", "The remaining notes are on the crystal's structure and ground state.", "The gap of a halide in r²SCAN+rVV10 is typically 25 to 35% too narrow, by our tests."], "structure": {"cell": {"a": 11.334}, "sites": [["Na", "24d", 0, 0.25, 0.25], ["Cd", "4a", 0, 0, 0], ["Br", "8c", 0.25, 0.25, 0.25], ["Cl", "24e", 0.234, 0, 0]], "relaxed_in": "r²SCAN+rVV10", "starting_structure": "a calculated one, made by putting other elements into a structure from the Materials Project or the Crystallography Open Database and relaxing it with the learned potential PET-OMat"}, "values": {"refractive_index_at_long_wavelengths": 1.64, "electronic_permittivity": 2.7, "refractive_index_at_589_nm": 1.67, "abbe_number": 43, "onset_of_direct_absorption_at_1_per_μm_eV": 5.72, "onset_above_band_gap_eV": 0.15, "onset_of_direct_absorption_at_10_per_μm_eV": 6.52, "direct_absorption_at_589_nm_per_μm": 0, "efficiency_of_an_ideal_solar_cell_0.5_μm_thick_by_direct_absorption_percent": 0.0}, "ground_state": {"method": "r²SCAN+rVV10", "program": "dft", "energy_above_hull_meV_per_atom": 24, "magnetic_order": "none"}, "notes_on_the_results": {"notes": ["Every transition is moved up by 0.78 eV, which makes the least direct gap 5.57 eV, as in HSE06. That is also its band gap.", "The transition across r²SCAN+rVV10's least direct gap, at Γ, is forbidden or nearly so: its Kane energy 2|p|²/m is under 0.01 eV. The first transition at that point whose mean Kane energy is 1 eV or more lies 0.14 eV higher.", "Up to 13 eV, the mean ε₂, smoothed by 0.1 eV, has peaks of 1.1 at 7.2 eV, 4.2 at 10.1 eV and 4.9 at 11.3 eV."]}, "run_times": {"this_property": ["HSE06 single point with band energies (15 atoms, 16 k-points, bands at 2 k-points): 12 s on 16 vCPUs (Intel Xeon).", "r²SCAN+rVV10 single point with independent-particle optics (15 atoms, 4×4×4 k-mesh, 132 bands, k·p interpolation between the k-points): 26 s on 4 vCPUs (Intel Xeon).", "r²SCAN+rVV10 single point with independent-particle optics (15 atoms, 4×4×4 k-mesh, 1 k-point for the optics, 39 empty bands): 19 s on 4 vCPUs (Intel Xeon).", "Together these used 6.2 vCPU-minutes."]}}